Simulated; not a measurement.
{"formula": "Li3Ni2CoO6", "space_group": "C2/m", "property": "refractive index and optical absorption", "method": {"name": "r²SCAN+U by independent particles, moved to HSE06's gap, without excitons, local fields, phonons or spin–orbit coupling", "program": "dft", "known_error": "In our test on pyrite, in which so large a shift was set by d levels, this method put the edge of absorption over 1 eV too high."}, "notes": ["HSE06 can hold up moments and open a false gap in a compound that is really a metal, as many with one d electron or a mixed valence are.", "The onsets share the error of HSE06's gap. In our tests on 44 magnetic insulators of 3d metals, HSE06 missed the measured gap, mostly an edge of absorption, by 0.7 eV on average, and was usually too wide.", "The remaining notes are on the crystal's structure and ground state.", "In our tests on oxides, the gap in r²SCAN with a U missed measured ones by 0.5 eV on average, and was about as often too wide as too narrow.", "r²SCAN+U can choose the wrong magnetic order, or give one to a crystal that really has none."], "caution": "Some of these results are doubtful; see the notes after them.", "structure": {"cell": {"a": 12.913, "b": 2.787, "c": 5.667, "beta": 103.15}, "sites": [["Li", "2a", 0, 0, 0], ["Li", "4i", 0.3411, 0, 0.6745], ["Ni", "4i", 0.3368, 0, 0.1644], ["Co", "2c", 0, 0, 0.5], ["O", "4i", 0.1536, 0, 0.6019], ["O", "4i", 0.1693, 0, 0.066], ["O", "4i", 0.4986, 0, 0.7296]], "relaxed_in": "r²SCAN+U (U = 2.4 eV on Ni and 2.3 eV on Co)", "starting_structure": "a calculated one from the Materials Project"}, "values": {"refractive_index_at_long_wavelengths": 2.37, "electronic_permittivity": 5.62, "refractive_index_at_589_nm": 2.72, "refractive_index_at_589_nm_by_polarisation": {"along a": 2.4, "perpendicular to the ab plane": 2.75, "along b": 2.97}, "birefringence_at_long_wavelengths": 0.428, "birefringence_at_589_nm": 0.57, "abbe_number": null, "onset_of_direct_absorption_at_1_per_μm_eV": 2.19, "onset_above_band_gap_eV": 0.25, "onset_of_direct_absorption_at_10_per_μm_eV": 2.41, "direct_absorption_at_589_nm_per_μm": 0, "efficiency_of_an_ideal_solar_cell_0.5_μm_thick_by_direct_absorption_percent": 16.1}, "ground_state": {"method": "r²SCAN+U", "program": "dft", "energy_above_hull_meV_per_atom": 14, "magnetic_order": "antiferromagnetic"}, "notes_on_the_results": {"notes": ["The shift to HSE06's gap, of 1.64 eV, is probably set by d or f levels. It would then be false for the other transitions, and this spectrum far from the real one.", "Every transition is moved up by 1.64 eV, which makes the least direct gap 2.19 eV, as in HSE06. The band gap in HSE06 is 1.94 eV, and without phonons nothing is absorbed between the two.", "The transition across r²SCAN+U's least direct gap is weak: its Kane energy 2|p|²/m is 0.02 eV, as a mean over polarisations. The first transition at that point whose mean Kane energy is 1 eV or more lies 3.03 eV higher.", "Some polarisation reaches 1 per μm at 2.19 eV, and at 2.37 eV all of them do, a spread of 0.18 eV. The first polarisation lies along b and the last at 43° from c, 90° apart.", "Up to 9 eV, the mean ε₂, smoothed by 0.1 eV, has 5 peaks, of which the lowest in energy and the most prominent are 2.9 at 2.6 eV, 4.2 at 3.9 eV, 6.1 at 5.4 eV and 6.7 at 6.3 eV.", "The mean index rises by 0.1264 from 656 to 486 nm, for an Abbe number of 13.6, which doesn't count, since the crystal absorbs at or near those wavelengths.", "Sunlight (AM1.5G) offers 16.0 mA/cm² above the band gap of 1.94 eV, of which a film 500 nm thick on a mirror, with no reflection at its front, absorbs 10.8 by direct transitions. With only the radiative loss of a perfect absorber with that gap, a film's efficiency would be 16.1%. That is as uncertain as the absorption near the edge.", "The shift exceeds the gap that it corrects, so the strength of the absorption near the edge is uncertain. Where that absorption is strong, the index is uncertain too, even at long wavelengths. In a magnet one shift for all transitions is crude, and those within an ion's own shell, which colour many such crystals, are missing.", "If this gap lies between the filled and the empty d levels of Co, HSE06 may overstate it, since in pyrite it sets such levels over 1 eV farther apart than GW does (Zhang and Jiang, 2021, Front. Chem. 9, 747972). The onsets would then be too high, and the index too low."]}, "run_times": {"this_property": ["HSE06 single point with band energies (24 atoms, 40 k-points, bands at 6 k-points, spin-polarised): 47 s on 16 vCPUs (Intel Xeon).", "r²SCAN+U single point with independent-particle optics (24 atoms, 240 k-points, 181 bands, k·p interpolation between the k-points, spin-polarised): 2.5 min on 16 vCPUs (Intel Xeon).", "r²SCAN+U single point with independent-particle optics (24 atoms, 240 k-points, 1 k-point for the optics, 59 empty bands, spin-polarised): 68 s on 16 vCPUs (AMD EPYC).", "Together these used 71 vCPU-minutes."]}}